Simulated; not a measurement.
{"formula": "Ca2MnWO6", "space_group": "P2_1/c", "property": "band gap", "method": {"name": "HSE06, without phonons or spin–orbit coupling, but for the values that name the coupling", "program": "dft", "known_error": "In our tests on 44 magnetic insulators of 3d metals, HSE06 missed the measured gap, mostly an edge of absorption, by 0.7 eV on average, and was usually too wide."}, "notes": ["Whether the gap is direct is judged in the zone of the magnetic cell, which is twice as large as the crystal's primitive cell and folds its bands.", "Excitations within a partly filled d shell can absorb light far below this gap.", "That is with the moments along c, and is only an estimate, since a magnet's band edges may be other states in the two methods.", "The remaining notes are on the crystal's structure and ground state.", "r²SCAN+U can choose the wrong magnetic order, or give one to a crystal that really has none."], "caution": "The crystal's structure or ground state is in some doubt; see the notes after the results.", "structure": {"cell": {"a": 5.446, "b": 5.668, "c": 9.487, "beta": 124.69}, "sites": [["Ca", "4e", 0.2319, 0.0572, 0.7468], ["Mn", "2a", 0, 0, 0], ["W", "2d", 0.5, 0, 0.5], ["O", "4e", 0.1656, 0.1862, 0.4521], ["O", "4e", 0.2611, 0.7186, 0.4415], ["O", "4e", 0.3673, 0.0386, 0.2651]], "relaxed_in": "r²SCAN+U (U = 1.7 eV on Mn and 3 eV on W)", "starting_structure": "a calculated one from the Materials Project"}, "values": {"band_gap_eV": 3.07, "gap_type": "direct", "least_direct_gap_eV": 3.07, "band_gap_with_spin_orbit_eV": 2.98, "sizes_of_the_largest_moments_within_atomic_spheres_μB": {"Mn": 4.21}}, "measured": ["Measured: ordered moment 4.91 μB (for Mn, 1.9 K, neutron powder diffraction)."], "ground_state": {"method": "r²SCAN+U", "program": "dft", "energy_above_hull_meV_per_atom": 0, "band_gap_eV": 2.27, "band_gap_with_spin_orbit_eV": 2.18, "magnetic_order": "antiferromagnetic"}, "notes_on_the_results": {"notes": ["The gap with spin–orbit coupling is HSE06's, less the 0.09 eV that the coupling takes from the gap in r²SCAN+U on this structure.", "The remaining notes are on the crystal's structure and ground state.", "Learned potentials relaxed some other structures of this formula and put them higher, and DFT didn't calculate them, so one may still be lower."]}, "run_times": {"this_property": ["HSE06 single point with band energies (40 atoms, 18 k-points, bands at 6 k-points, spin-polarised): 2.1 min on 32 vCPUs (AMD EPYC)."]}}